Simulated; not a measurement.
{"formula": "La2CoSe", "space_group": "Cmcm", "property": "relaxed structure and formation energy", "method": {"name": "r²SCAN+rVV10", "program": "dft"}, "notes": ["A learned potential took the relaxation's first steps, and DFT finished it. No distortion of lower symmetry was looked for, except any that an order of spins or orbitals brings, so the crystal may be unstable against one.", "The hull is built from a list of measured and predicted phases of these elements, in the same method. Most of those were relaxed by a learned potential and then loosely by DFT, which in a few left the potential's cell as it was.", "In our tests the cohesive energies of 22 transition metals missed by 0.4 eV per atom on average, and a compound carries its elements' errors in proportion.", "The states at the Fermi level are averaged over about 0.1 eV.", "A label such as La1 counts that element's sites, in the structure's order.", "Our list of phases has no other structure of this formula, so none was compared.", "r²SCAN+rVV10 can give a metal moments that are too large, or that the real one lacks, and can choose the wrong order."], "caution": "Some of these results are doubtful; see the notes after them.", "structure": {"cell": {"a": 4.255, "b": 24.508, "c": 4.186}, "sites": [["La", "4c", 0, 0.0638, 0.25], ["La", "4c", 0, 0.313, 0.25], ["Co", "4c", 0, 0.48, 0.25], ["Se", "4c", 0, 0.1897, 0.25]], "relaxed_in": "r²SCAN+rVV10", "before_relaxation": {"source": "a calculated one from the Alexandria database", "space_group": "Cmcm", "cell": {"a": 4.223, "b": 24.288, "c": 4.245}, "sites": [["La", "4c", 0, 0.0629, 0.25], ["La", "4c", 0, 0.3135, 0.25], ["Co", "4c", 0, 0.4822, 0.25], ["Se", "4c", 0, 0.1894, 0.25]]}}, "values": {"formation_energy_eV_per_atom": -1.067, "energy_above_hull_meV_per_atom": 98, "cohesive_energy_eV_per_atom": 5.1, "band_gap_eV": 0.0, "states_at_fermi_level_per_eV_per_atom": 0.38, "unenhanced_sommerfeld_coefficient_mJ_per_K2_per_mol_of_atoms": 0.91, "density_g_per_cm3": 6.33, "volume_Å3_per_atom": 27.28, "magnetic_order": "antiferromagnetic", "kind_of_order_is_decided_in_this_method": true, "net_moment_μB_per_formula_unit": 0.0, "dimensions_of_bonding": 3, "is_polar": false, "nearest_neighbours_Å": {"Co–Co": 2.31, "La–Co": 2.96, "La–Se": 2.99}, "neighbours": {"La1": "6 Co (2 at 2.96 and 4 at 3.17 Å), 1 Se at 3.09 Å and 2 La at 3.76 Å", "La2": "5 Se (4 at 2.99 and 1 at 3.02 Å) [LaSe₅ square pyramid]", "Co": "2 Co at 2.31 Å (130° apart) and 6 La (2 at 2.96 and 4 at 3.17 Å)", "Se": "6 La (4 at 2.99, 1 at 3.02 and 1 at 3.09 Å) [SeLa₆ octahedron]"}, "lowest_mixture_of_other_formulas": [{"formula": "LaCo", "space_group": "P6_3/mmc", "share_of_atoms": 0.5, "formation_energy_eV_per_atom": -0.054, "structure_is_from": "our own calculations"}, {"formula": "LaSe", "space_group": "Fm-3m", "share_of_atoms": 0.5, "formation_energy_eV_per_atom": -2.274, "structure_is_from": "the Materials Project"}], "energy_above_that_mixture_meV_per_atom": 98}, "notes_on_the_results": {"notes": ["Through its 1 Se, La1 shares corners with 5 La (La–Se–La 89 to 180°). Through its 5 Se, La2 shares edges with 8 La, and corners with 9 La (La–Se–La 89 to 180°). That count leaves out Co.", "The formation energy is relative to double hcp La, ferromagnetic fcc Co (lower in r²SCAN+rVV10 than its usual form) and trigonal Se.", "In its magnetic order, a distortion shifts atoms by up to 0.01 Å, which is averaged out in the structure that is given."], "on_the_method": {"known_error": "On compounds with a large volume per atom in our tests, it missed measured formation enthalpies by 0.06 eV per atom and volumes by 1.7% on average. Its competing phases and elements may have used any of our builds. Put on one zero, their energies agreed within 0.13 meV per atom in nine of ten, but about one magnetic run in fifty ended in another state."}}, "run_times": {"relaxation_and_ground_state": ["The learned potential PET-OMat, first guess at the structure, which DFT may not use (8 atoms): 10 s on 4 vCPUs (AMD EPYC).", "r²SCAN+rVV10 single point, 2 runs (8 atoms): 9 s (42 k-points, spin-polarised) and 9 s (196 k-points, light settings) on 4 vCPUs (AMD EPYC).", "r²SCAN+rVV10 single point, 12 runs (spin-polarised): from 9 s (8 atoms, 196 k-points, light settings) to 41 s (16 atoms, 210 k-points) on 16 vCPUs (AMD EPYC), summing to 3.9 min.", "r²SCAN+rVV10 relaxation, 2 runs (spin-polarised, 5 steps): 21 s (8 atoms, 243 k-points) and 35 s (16 atoms, 96 k-points) on 16 vCPUs (AMD EPYC).", "r²SCAN+rVV10 single point (8 atoms, 196 k-points, spin-polarised, light settings): 66 s on 16 vCPUs (AMD EPYC).", "r²SCAN+rVV10 single point with band energies (16 atoms, 210 k-points, bands at 155 k-points, spin-polarised): 81 s on 16 vCPUs (AMD EPYC).", "Together these used 2.0 vCPU-hours."]}}